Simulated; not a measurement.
{"formula": "LiYSeS", "space_group": "R3m", "property": "relaxed structure and formation energy", "method": {"name": "r²SCAN", "program": "dft", "known_error": "On compounds other than oxides and halides in our tests, it missed measured formation enthalpies by 0.06 eV per atom and volumes by 1.6% on average. Its competing phases and elements may have used any of our builds. Put on one zero, their energies agreed within 0.13 meV per atom in nine of ten, but about one magnetic run in fifty ended in another state."}, "notes": ["A learned potential took the relaxation's first steps, and DFT finished it. No distortion of lower symmetry was looked for, except any that an order of spins or orbitals brings, so the crystal may be unstable against one.", "The hull is built from a list of measured and predicted phases of these elements, in the same method. Most of those were relaxed by a learned potential and then loosely by DFT, which in a few left the potential's cell as it was.", "In our tests the cohesive energies of 22 transition metals missed by 0.4 eV per atom on average, and a compound carries its elements' errors in proportion.", "Our list of phases has no other structure of this formula, so none was compared.", "The gap in r²SCAN is typically 20 to 30% too narrow, by our tests."], "structure": {"cell": {"a": 3.986, "c": 18.999}, "sites": [["Li", "3a", 0, 0, 0], ["Y", "3a", 0, 0, 0.4957], ["Se", "3a", 0, 0, 0.2512], ["S", "3a", 0, 0, 0.7509]], "relaxed_in": "r²SCAN", "before_relaxation": {"source": "a calculated one from the Open Quantum Materials Database", "space_group": "R3m", "cell": {"a": 3.979, "c": 18.955}, "sites": [["Li", "3a", 0, 0, 0], ["Y", "3a", 0, 0, 0.4952], ["Se", "3a", 0, 0, 0.2517], ["S", "3a", 0, 0, 0.7497]]}}, "values": {"formation_energy_eV_per_atom": -2.036, "energy_above_hull_meV_per_atom": 6, "cohesive_energy_eV_per_atom": 4.83, "band_gap_eV": 2.2, "gap_is_direct": false, "least_direct_gap_eV": 3.24, "density_g_per_cm3": 3.94, "volume_Å3_per_atom": 21.79, "magnetic_order": "none", "dimensions_of_bonding": 3, "is_polar": true, "nearest_neighbours_Å": {"Y–S": 2.74, "Li–Se": 2.78}, "neighbours": {"Li": "3 Se at 2.78 Å and 3 S at 2.80 Å [LiSe₃S₃ octahedron]", "Y": "3 S at 2.74 Å and 3 Se at 2.85 Å [YS₃Se₃ octahedron]", "Se": "3 Li at 2.78 Å and 3 Y at 2.85 Å", "S": "3 Y at 2.74 Å and 3 Li at 2.80 Å"}, "shortest_distances_of_other_pairs_Å": {"Li–Y": 3.85, "Li–Li": 3.99, "Y–Y": 3.99}, "lowest_mixture_of_other_formulas": [{"formula": "LiYS2", "space_group": "R-3m", "share_of_atoms": 0.5, "formation_energy_eV_per_atom": -2.123, "structure_is_from": "the Materials Project"}, {"formula": "LiYSe2", "space_group": "R-3m", "share_of_atoms": 0.5, "formation_energy_eV_per_atom": -1.961, "structure_is_from": "the Materials Project"}], "energy_above_that_mixture_meV_per_atom": 6}, "notes_on_the_results": {"notes": ["Through its 3 Se and 3 S, Li shares edges with 6 Li and 6 Y, and corners with 6 Y. Through its 3 Se and 3 S, Y shares edges with 6 Li and 6 Y, and corners with 6 Li.", "The formation energy is relative to bcc Li, hcp Y (ferromagnetic in r²SCAN, unlike the real metal; the moments lower that metal by about 40 meV per Y atom), trigonal Se and orthorhombic S₈.", "No moments survive from a start with parallel spins.", "The band gap is indirect, from a point near k = (0.05, 0.05, 0) to the zone-boundary point k = (0, 0.5, 1). The least direct gap lies at a point near k = (0.02, 0.49, 1). Here k is in the reciprocal axes of the conventional cell."]}, "run_times": {"relaxation_and_ground_state": ["The learned potential PET-MAD, first guess at the structure, which DFT may not use (4 atoms): 17 s on 4 vCPUs (AMD EPYC).", "r²SCAN single point (4 atoms, 108 k-points, spin-polarised): 9 s on 4 vCPUs (Intel Xeon).", "r²SCAN relaxation, 3 runs (4 atoms): from 8 s (108 k-points, 3 steps) to 23 s (500 k-points, 5 steps) on 4 vCPUs (Intel Xeon), summing to 47 s.", "r²SCAN single point with band energies, 4 runs (4 atoms, 108 k-points): from 7 s (bands at 26 k-points) to 15 s (bands at 88 k-points) on 4 vCPUs (Intel Xeon), summing to 43 s.", "Together these used 7.7 vCPU-minutes."]}}